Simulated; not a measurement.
{"formula": "CaO", "space_group": "Fm-3m", "property": "the optical frequencies, with the atoms that move in each", "method": {"name": "lattice dynamics at Γ, starting from the crystal as relaxed in HSE06", "program": "our DFT code", "run_in": "HSE06", "as_run": ["Our DFT code calculated the vibrations at Γ by perturbation theory in HSE06, for the relaxed crystal."], "in_general": "The harmonic frequencies at the zone centre of the primitive cell are calculated in the ground state's own method and magnetic order, for a metal or an insulator. They leave out the longitudinal shift, anharmonicity and the rest of the zone, so they can't show that a crystal is stable. Against 15 or more crystals' measurements, r²SCAN's and HSE06's highest frequency was typically 2 or 3% off, more if soft. Our DFT code gives the force constants, or VASP the forces on displaced atoms, from which our own scripts take them. The scripts impose the crystal's symmetry and the acoustic sum rule, and find the modes."}, "notes": ["Our DFT code calculated the vibrations at Γ by perturbation theory in HSE06, for the relaxed crystal."], "values": {"lowest_optical_vibration_at_Γ_in_cm⁻¹": 277, "highest_vibration_at_Γ_without_the_longitudinal_shift_in_cm⁻¹": 277}, "structure": {"cell": {"a": 4.799}, "sites": [["Ca", "4a", 0, 0, 0], ["O", "4b", 0.5, 0.5, 0.5]], "relaxed_in": "HSE06", "starting_structure": "a measured one from the Crystallography Open Database"}, "notes_on_the_results": {"notes": ["Optical vibrations at Γ in cm⁻¹: 277 (×3). Its kinetic energy is 71% O and 29% Ca. In a polar crystal these are the transverse frequencies.", "Each element's frequency in cm⁻¹, if one of its atoms moved in every primitive cell, all in step, with the other atoms held, as a root mean square over sites and directions: Ca 148 and O 234. That leaves out the forces between an atom and its own copies, the nearest 3.4 Å away, so an atom that moved alone could be far faster. The root mean square of all the frequencies at Γ, with the three acoustic ones as zero, is 196 cm⁻¹."]}, "run_times": {"this_calculation": ["Our DFT code, HSE06 DFPT Γ-point phonons with their ground state (2 atoms, 7×7×7 k-mesh): 12 s on 16 vCPUs (Intel Xeon)."]}}